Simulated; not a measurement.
{"formula": "Li2TlPuO6", "space_group": "R3", "property": "magnetic ordering temperature, exchange couplings and magnons", "method": {"name": "r²SCAN fit to collinear orders' energies, with a classical Monte Carlo", "program": "The DFT code and UppASD 6.0.2", "known_error": "Our tests had too few crystals with such spins to give its error."}, "notes": ["The couplings are from the energies of collinear orders, with the relaxed crystal held. 14 runs were made, in cells of up to 40 atoms. The k-meshes have 24 to 49 points.", "The Curie–Weiss temperature is much rougher than an ordering temperature, and can have the wrong sign where couplings compete.", "With the same couplings, quantum spins S would have mean-field and Curie–Weiss temperatures (S + 1)/S times as large as these classical ones.", "The remaining notes are on the crystal's structure and ground state.", "A partly filled 5f shell has several states in r²SCAN, and a calculation can end in one that is up to 0.1 eV per atom above the lowest, with another gap and another ranking of the magnetic orders.", "r²SCAN puts the filled 5f levels of plutonium too high and the empty ones too low, so the real gap may be much wider than r²SCAN's, as it was by 1.5 to 2 eV in our tests of three dioxides.", "r²SCAN can choose the wrong magnetic order, or give one to a crystal that really has none."], "caution": "The crystal's structure or ground state is in some doubt; see the notes after the results.", "structure": {"cell": {"a": 5.333, "c": 14.588}, "sites": [["Li", "3a", 0, 0, 0], ["Li", "3a", 0, 0, 0.4811], ["Tl", "3a", 0, 0, 0.2088], ["Pu", "3a", 0, 0, 0.702], ["O", "9b", 0.0072, 0.7052, 0.6191], ["O", "9b", 0.0073, 0.3577, 0.4418]], "relaxed_in": "r²SCAN", "starting_structure": "a calculated one from the Alexandria database"}, "values": {"neel_temperature_K": null}, "ground_state": {"method": "r²SCAN", "program": "dft", "energy_above_hull_meV_per_atom": 65, "magnetic_order": "antiferromagnetic"}, "notes_on_the_results": {"notes": ["Because of the f moments of Pu, none of the figures below is given as a value.", "They are fitted to E = −Σ J e·e over pairs of unit vectors, so a positive J favours parallel spins. There are 4 couplings, out to 9.2 Å, which take in those of longer bonds. Of the couplings, 1 is too small to tell from none, and taken as none. The fit misses the energies by 0.02 meV per spin, where those energies span 0.67 meV per spin. The spins are Pu 1.0 μB, by the orders' net moments. Spin–orbit coupling is left out, and the functional describes the f moments of Pu badly, so what follows may be far from the truth.", "The chief couplings in meV, each with the first atom's number of such neighbours and how their spins lie: Pu–Pu +0.03 (6 at 5.33 Å, parallel), −0.12 (6 at 5.76 Å, opposed), +0.01 (6 at 7.85 Å, opposed).", "All of one atom's couplings add up to: Pu +0.85 meV. In such a sum each counts as positive where it favours this order. In the model, parallel spins lie 0.65 meV per spin above this order, with the structure held.", "In the model this order is stable against every small turn, so no spiral, canting or other order lies lower.", "In a classical Monte Carlo (UppASD) it orders at 2.5 K, against 3.3 K in mean field. The Curie–Weiss temperature is −1.7 K for these classical spins.", "Magnons, by UppASD's linear spin-wave theory without anisotropy: their band is 1.9 meV wide, and long waves travel at 0.96 km/s in the fastest direction and 0.54 in the slowest.", "The remaining notes are on the crystal's structure and ground state.", "The ground state's moments on plutonium are the spins alone, without the orbital moments that spin–orbit coupling brings. The real moments on plutonium, and their order, may be quite different, or they may vanish."]}, "run_times": {"this_property": ["r²SCAN single point, 2 runs (20 atoms, 49 k-points, spin-polarised): 20 s each on 4 vCPUs (AMD EPYC).", "r²SCAN single point, 12 runs (spin-polarised): from 17 s (20 atoms, 48 k-points) to 3.8 min (40 atoms, 3×3×3 k-mesh) on 16 vCPUs, summing to 10 min.", "UppASD, classical Heisenberg Monte Carlo temperature scan with the model's ground state and spin waves (2 spins and 18 couplings per cell, supercells of some thousands of spins): 22 s on 16 vCPUs (AMD EPYC).", "Together these used 2.9 vCPU-hours."]}}